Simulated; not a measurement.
{"fragment": "Al(N(CH3)2)2I", "formula": "AlC4H12N2I", "face": "D0₂₃-ZrAl₃(110)", "about": "Part of a network of reactions for the thermal atomic layer deposition of ZrAl3 on itself. The slab was cut from the crystal at rev-vdW-DF2's lattice (a = 4.007, c = 17.296 Å), and is 8.6 Å thick, with its lowest 57% of atoms held and Al outermost. In rev-vdW-DF2 it had the lowest surface energy of 26 endings of 5 low-index faces that aren't polar, each in its smallest cell, at chemical potentials midway between those of the film's equilibria with its two neighbouring solids. In rev-vdW-DF2's tests of this slab with Cl, CO and an adatom, a finer k-mesh than the energies' moved an energy of adsorption by up to 0.03 eV (1.9%), a wider cell (where the site was the same) by 0.01 eV (0.7%), and more held layers by 0.05 eV (3.6%), where the percentages are of those energies' mean size. The film is taken to be this form of the crystal, though it may grow in another, or be amorphous.", "method": "Plane-wave PAW DFT. rev-vdW-DF2 made the structures and vibrations, from starts that learned potentials proposed, and r²SCAN+rVV10, optB88-vdW and RPBE are single points on those structures. optB88-vdW is close kin to rev-vdW-DF2, so their agreement shows little, and RPBE has no dispersion, so it binds large fragments too weakly. A star marks what is adsorbed. Each fragment is alone in its cell on a clean face, where a film that grows is crowded and rough. Energies are electronic, with no zero-point energy unless they say so. The slab is Al66Zr18, with its lowest 48 atoms held, in a cell of 1.47 nm² by 25 Å, with a dipole correction. Its k-mesh is 2×2 shifted for structures and 3×3 shifted for energies, which are extrapolated from a Gaussian smearing of 0.2 eV. Each energy had a search for lower electronic states. rev-vdW-DF2's also tested for a magnet, and the other methods have spin only where it found one. Free molecules and solids were relaxed in rev-vdW-DF2 too, in cells and meshes of their own, and each method has one cutoff for them and the slab. Atoms count as bonded within 1.22 times the sum of their covalent radii plus 0.1 Å, and hollows of different stacking aren't told apart. Wavenumbers are with the slab held still, so by the reduced mass the stretch of a bond to one of its atoms is too low, by up to about half where that atom is much the lighter.", "search": "The learned potential PET-MAD relaxed 112 starts, which were made by docking it at random sites. It then tried 96 changes to the lowest. Another learned potential relaxed 144 more starts. DFT relaxed 5 of the proposed structures.", "known_errors": ["Against 9 binding energies of H, O and small molecules on Ru, Rh and Ir, derived from measurements, the mean absolute error was 0.33 eV (29% of the mean size) in rev-vdW-DF2, 0.49 (43%) in r²SCAN+rVV10, 0.33 (29%) in optB88-vdW and 0.29 (25%) in RPBE. In rev-vdW-DF2, all of them were too strong. RPBE's error is mostly that of NH₃ and two alkanes, which it binds too weakly or not at all. In rev-vdW-DF2, 7 differences between them of over 0.2 eV (0.61 on average) were 25% off, and 100% had the right sign. So rev-vdW-DF2 missed our pass mark (0.2 eV and 25%, with differences under 50% off and 85% right in sign). Trends between faces are barely tested. No measured case had a halogen, a precursor or a large ligand, or was on Mo or a compound.", "In all 26 whole reactions that were checked against tabulated enthalpies (of metal halides, carbonyls and RuO₄), all four methods put the way from the gaseous precursor to the film too far uphill, by a mean 1.6 to 1.9 eV a molecule (47% to 57% of the mean size). Their spread doesn't show this error, and how it's shared among the steps is unknown.", "A random 75 early fragments were searched again, about three times as hard and from another seed. In rev-vdW-DF2 that found a state over 0.1 eV lower (3% of a mean formation energy) in 6 of them, by at most 0.8 eV. The larger ones among them had had about 50 to 65 starts on PET-MAD, where later ones have 112."], "first_starts_that_became_something_else_on_PET-MAD": {"Al(N(CH3)2)2* + I*": 21}, "adsorption_energy_eV": {"reaction": "Al(N(CH3)2)2I(g) → Al(N(CH3)2)2I*", "rev-vdW-DF2": -3.1, "r²SCAN+rVV10": -3.26, "optB88-vdW": -3.11, "RPBE": -1.51, "range": "1.75 eV, 64% of their mean size (0.16 eV without RPBE)", "signs": "agree"}, "formation_energy_eV": {"reaction": "Al(solid) + 4 CH4(g) + 2 NH3(g) + HI(g) → Al(N(CH3)2)2I* + 5.5 H2(g)", "rev-vdW-DF2": -0.8, "r²SCAN+rVV10": -0.52, "optB88-vdW": -1.12, "RPBE": 1.79, "range": "2.91 eV, 275% of their mean size (0.60 eV without RPBE)", "signs": "differ, but only by RPBE's"}, "desorption": {"about": "Whole, by detailed balance with an ideal gas, assuming that every collision sticks with no barrier, on 15 sites a nm². It may react sooner. The adsorbate's atoms vibrate harmonically on a rigid slab, with imaginary modes and those under 50 cm⁻¹ raised to that, which understates the entropy of what is loosely bound.", "°C": [200, 300, 400], "rev-vdW-DF2_zero_point_change_on_adsorbing_eV": 0.05, "free_energy_of_adsorption_at_10_Pa_eV": {"rev-vdW-DF2": [-1.48, -1.15, -0.83], "r²SCAN+rVV10": [-1.64, -1.31, -0.99], "optB88-vdW": [-1.49, -1.16, -0.84], "RPBE": [0.11, 0.44, 0.76]}, "log10_rate_constant_per_s": {"rev-vdW-DF2": [-12.0, -6.5, -2.6], "r²SCAN+rVV10": [-13.7, -7.9, -3.8], "optB88-vdW": [-12.1, -6.5, -2.6], "RPBE": [4.9, 7.6, 9.4], "range": [18.6, 15.5, 13.2], "range_without_RPBE": [1.7, 1.4, 1.2]}}, "in_rev-vdW-DF2": {"bonded": "Al to 2 Al and 1 Zr; N to 1 Al (×2)", "bonds_to_the_slab_Å": {"Al1–Al(s)": [2.81, 2.87], "Al1–Zr(s)": [2.94], "N6–Al(s)": [2.02], "N15–Al(s)": [2.03]}, "own_bonds_Å": {"Al1–N6": 2.03, "C2–N6": 1.48, "N6–C7": 1.48, "Al1–N15": 2.02, "C11–N15": 1.49, "N15–C16": 1.48, "Al1–I20": 2.64}, "bader_charge_e": -1.08, "bader_charges_e": {"Al1": 1.45, "C2": 0.3, "N6": -1.5, "C7": 0.29, "C11": 0.28, "N15": -1.5, "C16": 0.29, "I20": -0.72}, "work_function_eV": {"clean": 4.21, "with_it": 3.92}, "d_band_centre_of_the_bonded_atoms_when_clean_eV": 1.24, "largest_move_of_a_slab_atom_Å": 0.19, "wavenumbers_cm-1": "30 36 65 68 116 131 168 178 190 201 223 233 245 265 270 287 305 333 353 378 431 460 491 497 876 881 1011 1015 1070 1076 1081 1086 1134 1137 1193 1196 1380 1385 1405 1411 1412 1415 1426 1427 1432 1443 1456 1462 2892 2895 2897 2899 2946 2953 2965 2967 2982 2988 3001 3017", "poses_and_their_eV_above_it_on_the_structures_mesh": [["Al to 2 Al and 1 Zr; N to 1 Al (×2)", 0.0], ["Al to 2 Al and 1 Zr; N to 1 Al (×2)", 0.11], ["Al to 2 Al and 1 Zr; N to 1 Al (×2)", 0.15]], "structure_Å": "Al1 0.00 0.00 1.44; C2 2.70 0.52 2.79; H3 2.77 1.45 2.21; H4 3.73 0.13 2.92; H5 2.29 0.75 3.79; N6 1.87 -0.47 2.08; C7 1.97 -1.73 2.86; H8 1.60 -1.59 3.89; H9 3.02 -2.07 2.88; H10 1.37 -2.53 2.40; C11 -1.86 2.06 2.50; H12 -1.82 1.78 3.56; H13 -2.20 3.11 2.41; H14 -2.62 1.42 2.01; N15 -0.53 1.90 1.86; C16 0.39 2.79 2.59; H17 1.37 2.83 2.10; H18 -0.01 3.82 2.61; H19 0.53 2.45 3.63; I20 -1.56 -1.42 3.02; Zr(s) -0.09 -0.32 -1.48; Al(s) 2.37 -0.76 0.14; Al(s) -0.66 2.32 -0.12"}, "doubts": ["Some of these results are doubtful; see the notes after them."], "notes_on_the_results": {"doubts": ["In DFT 1 of its 5 starts didn't stay whole, and the lowest of those became Al(N(CH3)2)2* + I*, so this minimum may be a high and short-lived one, whose energy is no guide to how strongly the face binds it."]}, "run_times": ["a search for a fragment's poses with the learned potential PET-MAD (104 atoms): 610 s on 16 vCPUs (Intel Xeon).", "relaxations with a learned potential, and not DFT (104 atoms): 23 s on one shared H100.", "rev-vdW-DF2 relaxation of a slab, 6 runs (84 to 104 atoms): 34 to 366 s each on 16 vCPUs (AMD EPYC, Intel Xeon).", "rev-vdW-DF2 single point on a slab, with a search for lower electronic states, 3 runs (84 to 104 atoms): 63 to 272 s each on 16 vCPUs (AMD EPYC, Intel Xeon).", "r²SCAN+rVV10 single point on a slab, with a search for lower electronic states, 2 runs (84 to 104 atoms): 99 to 111 s each on 16 vCPUs (AMD EPYC).", "optB88-vdW single point on a slab, with a search for lower electronic states, 2 runs (84 to 104 atoms): 43 to 56 s each on 16 vCPUs (AMD EPYC).", "RPBE single point on a slab, with a search for lower electronic states, 2 runs (84 to 104 atoms): 30 to 31 s each on 16 vCPUs (AMD EPYC).", "rev-vdW-DF2 force constants of an adsorbate by finite differences in the DFT code, 4 runs (104 atoms): 413 to 840 s each on 16 vCPUs (AMD EPYC, Intel Xeon)."]}